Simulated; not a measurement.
{"formula": "Ni3B7O13I", "space_group": "F-43c", "property": "shifts of the vibrations at Γ with pressure", "method": {"name": "harmonic modes at Γ, from force constants by displacements in r²SCAN+U, in cells with 2% less and more volume, with the shape and atoms relaxed, in the same magnetic order", "program": "The DFT code, with our own scripts for the modes and their slopes", "known_error": "We haven't tested a magnet's slopes against measurement, but in 14 insulators without moments, half of 62 measured slopes, all under 10 cm⁻¹ per GPa, were met within 0.4."}, "notes": ["A Grüneisen parameter is −d ln ν/d ln V, and a slope is that times the frequency over the bulk modulus, both at zero pressure and 0 K.", "Under 50 cm⁻¹ neither a Grüneisen parameter nor a slope counts as a value, since a small error in the forces can change them much.", "In our tests, two codes' Grüneisen parameters differed by up to 0.15 for lines above 170 cm⁻¹, and mostly by up to 0.4 for those from 90 to 150, and none under 90 was compared. For a line near 90 cm⁻¹ that pressure softens fast, they were −5.9 and −4.4.", "Polar modes are taken at their transverse frequencies.", "The magnetic order lowers the symmetry, and so splits some lines. Their means are given.", "The values leave out spin–orbit coupling.", "The remaining notes are on the crystal's structure and ground state.", "In our tests on oxides of divalent Mn or Ni, the gap in r²SCAN with a U was mostly too narrow, by up to 1.8 eV.", "With spin–orbit coupling a gap in r²SCAN+U is usually too narrow, so it needn't be nearer the real one than the gap without.", "r²SCAN+U can choose the wrong magnetic order, or give one to a crystal that really has none."], "caution": "The crystal's structure or ground state is in some doubt; see the notes after the results.", "values": {"highest_mode_slope_cm-1_per_GPa": 4.8, "highest_mode_gruneisen_parameter": 0.66, "least_gruneisen_parameter_of_modes_from_50_cm-1": 0.0, "modes": [{"frequency_cm-1": 36, "symmetry": "T2", "allowed_in": "Raman and infrared", "gruneisen_parameter": null, "slope_cm-1_per_GPa": null, "kinetic_energy_and_motion": "Ni 64%, I 35%"}, {"frequency_cm-1": 79, "symmetry": "T1", "allowed_in": "neither Raman nor infrared", "gruneisen_parameter": 2.7, "slope_cm-1_per_GPa": 1.3, "kinetic_energy_and_motion": "I 98%"}, {"frequency_cm-1": 95, "symmetry": "E", "allowed_in": "Raman", "gruneisen_parameter": 0.0, "slope_cm-1_per_GPa": 0.0, "kinetic_energy_and_motion": "Ni 97%"}, {"frequency_cm-1": 113, "symmetry": "T2", "allowed_in": "Raman and infrared", "gruneisen_parameter": 0.1, "slope_cm-1_per_GPa": 0.1, "kinetic_energy_and_motion": "I 43%, Ni 38%"}, {"frequency_cm-1": 163, "symmetry": "A2", "allowed_in": "neither Raman nor infrared", "gruneisen_parameter": 0.1, "slope_cm-1_per_GPa": 0.1, "kinetic_energy_and_motion": "Ni 99%"}, {"frequency_cm-1": 189, "symmetry": "T1", "allowed_in": "neither Raman nor infrared", "gruneisen_parameter": 1.59, "slope_cm-1_per_GPa": 1.7, "kinetic_energy_and_motion": "Ni 77%, O 15%"}, {"frequency_cm-1": 200, "symmetry": "T2", "allowed_in": "Raman and infrared", "gruneisen_parameter": 0.64, "slope_cm-1_per_GPa": 0.8, "kinetic_energy_and_motion": "O 64%, Ni 19%, B 17%"}, {"frequency_cm-1": 207, "symmetry": "T1", "allowed_in": "neither Raman nor infrared", "gruneisen_parameter": 2.47, "slope_cm-1_per_GPa": 3.0, "kinetic_energy_and_motion": "Ni 71%, O 18%"}, {"frequency_cm-1": 224, "symmetry": "T2", "allowed_in": "Raman and infrared", "gruneisen_parameter": 1.97, "slope_cm-1_per_GPa": 2.6, "kinetic_energy_and_motion": "Ni 75%, O 21%"}, {"frequency_cm-1": 250, "symmetry": "E", "allowed_in": "Raman", "gruneisen_parameter": 0.22, "slope_cm-1_per_GPa": 0.3, "kinetic_energy_and_motion": "O 81%, B 16%"}, {"frequency_cm-1": 252, "symmetry": "T2", "allowed_in": "Raman and infrared", "gruneisen_parameter": 2.98, "slope_cm-1_per_GPa": 4.4, "kinetic_energy_and_motion": "Ni 51%, O 36%"}, {"frequency_cm-1": 274, "symmetry": "T1", "allowed_in": "neither Raman nor infrared", "gruneisen_parameter": 1.04, "slope_cm-1_per_GPa": 1.6, "kinetic_energy_and_motion": "O 63%, Ni 22%"}, {"frequency_cm-1": 314, "symmetry": "T2", "allowed_in": "Raman and infrared", "gruneisen_parameter": 3.62, "slope_cm-1_per_GPa": 6.6, "kinetic_energy_and_motion": "O 60%, B 30%"}, {"frequency_cm-1": 340, "symmetry": "T1", "allowed_in": "neither Raman nor infrared", "gruneisen_parameter": 1.3, "slope_cm-1_per_GPa": 2.6, "kinetic_energy_and_motion": "O 73%, Ni 17%"}, {"frequency_cm-1": 357, "symmetry": "T1", "allowed_in": "neither Raman nor infrared", "gruneisen_parameter": 1.62, "slope_cm-1_per_GPa": 3.4, "kinetic_energy_and_motion": "O 93%"}, {"frequency_cm-1": 380, "symmetry": "A1", "allowed_in": "Raman", "gruneisen_parameter": 1.04, "slope_cm-1_per_GPa": 2.3, "kinetic_energy_and_motion": "O 93%"}, {"frequency_cm-1": 383, "symmetry": "T2", "allowed_in": "Raman and infrared", "gruneisen_parameter": 0.78, "slope_cm-1_per_GPa": 1.7, "kinetic_energy_and_motion": "O 77%, B 21%"}, {"frequency_cm-1": 398, "symmetry": "A2", "allowed_in": "neither Raman nor infrared", "gruneisen_parameter": 0.99, "slope_cm-1_per_GPa": 2.3, "kinetic_energy_and_motion": "O 84%"}, {"frequency_cm-1": 413, "symmetry": "T1", "allowed_in": "neither Raman nor infrared", "gruneisen_parameter": 2.24, "slope_cm-1_per_GPa": 5.4, "kinetic_energy_and_motion": "O 63%, B 35%; stretches B–O"}, {"frequency_cm-1": 422, "symmetry": "E", "allowed_in": "Raman", "gruneisen_parameter": 0.4, "slope_cm-1_per_GPa": 1.0, "kinetic_energy_and_motion": "O 90%"}, {"frequency_cm-1": 448, "symmetry": "T2", "allowed_in": "Raman and infrared", "gruneisen_parameter": 1.58, "slope_cm-1_per_GPa": 4.1, "kinetic_energy_and_motion": "O 84%"}, {"frequency_cm-1": 465, "symmetry": "E", "allowed_in": "Raman", "gruneisen_parameter": 0.32, "slope_cm-1_per_GPa": 0.9, "kinetic_energy_and_motion": "O 85%, B 15%"}, {"frequency_cm-1": 480, "symmetry": "T1", "allowed_in": "neither Raman nor infrared", "gruneisen_parameter": 0.94, "slope_cm-1_per_GPa": 2.6, "kinetic_energy_and_motion": "O 71%, B 26%"}, {"frequency_cm-1": 504, "symmetry": "T2", "allowed_in": "Raman and infrared", "gruneisen_parameter": 1.5, "slope_cm-1_per_GPa": 4.4, "kinetic_energy_and_motion": "O 65%, B 33%"}, {"frequency_cm-1": 515, "symmetry": "T1", "allowed_in": "neither Raman nor infrared", "gruneisen_parameter": 0.96, "slope_cm-1_per_GPa": 2.9, "kinetic_energy_and_motion": "O 73%, B 27%"}, {"frequency_cm-1": 557, "symmetry": "T1", "allowed_in": "neither Raman nor infrared", "gruneisen_parameter": 0.98, "slope_cm-1_per_GPa": 3.2, "kinetic_energy_and_motion": "O 74%, B 23%"}, {"frequency_cm-1": 579, "symmetry": "T2", "allowed_in": "Raman and infrared", "gruneisen_parameter": 1.01, "slope_cm-1_per_GPa": 3.4, "kinetic_energy_and_motion": "O 85%"}, {"frequency_cm-1": 606, "symmetry": "T1", "allowed_in": "neither Raman nor infrared", "gruneisen_parameter": 0.55, "slope_cm-1_per_GPa": 1.9, "kinetic_energy_and_motion": "O 62%, B 36%"}, {"frequency_cm-1": 619, "symmetry": "T2", "allowed_in": "Raman and infrared", "gruneisen_parameter": 0.36, "slope_cm-1_per_GPa": 1.3, "kinetic_energy_and_motion": "O 72%, B 27%"}, {"frequency_cm-1": 620, "symmetry": "A2", "allowed_in": "neither Raman nor infrared", "gruneisen_parameter": 1.11, "slope_cm-1_per_GPa": 4.0, "kinetic_energy_and_motion": "O 78%, B 22%"}, {"frequency_cm-1": 625, "symmetry": "E", "allowed_in": "Raman", "gruneisen_parameter": 0.82, "slope_cm-1_per_GPa": 3.0, "kinetic_energy_and_motion": "O 78%, B 22%"}, {"frequency_cm-1": 649, "symmetry": "A1", "allowed_in": "Raman", "gruneisen_parameter": 1.27, "slope_cm-1_per_GPa": 4.8, "kinetic_energy_and_motion": "O 70%, B 30%"}, {"frequency_cm-1": 682, "symmetry": "T1", "allowed_in": "neither Raman nor infrared", "gruneisen_parameter": 0.75, "slope_cm-1_per_GPa": 3.0, "kinetic_energy_and_motion": "O 81%, B 19%"}, {"frequency_cm-1": 683, "symmetry": "T2", "allowed_in": "Raman and infrared", "gruneisen_parameter": 0.47, "slope_cm-1_per_GPa": 1.9, "kinetic_energy_and_motion": "O 73%, B 27%"}, {"frequency_cm-1": 725, "symmetry": "A2", "allowed_in": "neither Raman nor infrared", "gruneisen_parameter": 0.5, "slope_cm-1_per_GPa": 2.1, "kinetic_energy_and_motion": "O 73%, B 27%"}, {"frequency_cm-1": 757, "symmetry": "E", "allowed_in": "Raman", "gruneisen_parameter": 0.86, "slope_cm-1_per_GPa": 3.8, "kinetic_energy_and_motion": "O 94%"}, {"frequency_cm-1": 808, "symmetry": "T2", "allowed_in": "Raman and infrared", "gruneisen_parameter": 0.63, "slope_cm-1_per_GPa": 3.0, "kinetic_energy_and_motion": "O 86%"}, {"frequency_cm-1": 817, "symmetry": "T1", "allowed_in": "neither Raman nor infrared", "gruneisen_parameter": 0.95, "slope_cm-1_per_GPa": 4.5, "kinetic_energy_and_motion": "O 87%"}, {"frequency_cm-1": 875, "symmetry": "E", "allowed_in": "Raman", "gruneisen_parameter": 0.78, "slope_cm-1_per_GPa": 4.0, "kinetic_energy_and_motion": "O 90%"}, {"frequency_cm-1": 885, "symmetry": "T2", "allowed_in": "Raman and infrared", "gruneisen_parameter": 0.7, "slope_cm-1_per_GPa": 3.6, "kinetic_energy_and_motion": "O 75%, B 25%"}, {"frequency_cm-1": 896, "symmetry": "A1", "allowed_in": "Raman", "gruneisen_parameter": 0.53, "slope_cm-1_per_GPa": 2.8, "kinetic_energy_and_motion": "O 75%, B 25%"}, {"frequency_cm-1": 947, "symmetry": "A2", "allowed_in": "neither Raman nor infrared", "gruneisen_parameter": 0.81, "slope_cm-1_per_GPa": 4.5, "kinetic_energy_and_motion": "B 78%, O 22%; stretches B–O"}, {"frequency_cm-1": 961, "symmetry": "T1", "allowed_in": "neither Raman nor infrared", "gruneisen_parameter": 0.61, "slope_cm-1_per_GPa": 3.4, "kinetic_energy_and_motion": "O 93%; stretches B–O"}, {"frequency_cm-1": 964, "symmetry": "T2", "allowed_in": "Raman and infrared", "gruneisen_parameter": 0.99, "slope_cm-1_per_GPa": 5.6, "kinetic_energy_and_motion": "B 62%, O 38%; stretches B–O"}, {"frequency_cm-1": 967, "symmetry": "T1", "allowed_in": "neither Raman nor infrared", "gruneisen_parameter": 0.97, "slope_cm-1_per_GPa": 5.4, "kinetic_energy_and_motion": "B 56%, O 44%; stretches B–O"}, {"frequency_cm-1": 973, "symmetry": "T2", "allowed_in": "Raman and infrared", "gruneisen_parameter": 0.96, "slope_cm-1_per_GPa": 5.4, "kinetic_energy_and_motion": "B 66%, O 34%; stretches B–O"}, {"frequency_cm-1": 988, "symmetry": "E", "allowed_in": "Raman", "gruneisen_parameter": 0.96, "slope_cm-1_per_GPa": 5.5, "kinetic_energy_and_motion": "B 62%, O 38%; stretches B–O"}, {"frequency_cm-1": 1055, "symmetry": "T2", "allowed_in": "Raman and infrared", "gruneisen_parameter": 0.76, "slope_cm-1_per_GPa": 4.7, "kinetic_energy_and_motion": "B 63%, O 37%; stretches B–O"}, {"frequency_cm-1": 1059, "symmetry": "T1", "allowed_in": "neither Raman nor infrared", "gruneisen_parameter": 0.74, "slope_cm-1_per_GPa": 4.5, "kinetic_energy_and_motion": "B 62%, O 38%; stretches B–O"}, {"frequency_cm-1": 1061, "symmetry": "A1", "allowed_in": "Raman", "gruneisen_parameter": 0.66, "slope_cm-1_per_GPa": 4.1, "kinetic_energy_and_motion": "O 62%, B 38%; stretches B–O"}, {"frequency_cm-1": 1095, "symmetry": "T2", "allowed_in": "Raman and infrared", "gruneisen_parameter": 0.75, "slope_cm-1_per_GPa": 4.8, "kinetic_energy_and_motion": "B 77%, O 23%; stretches B–O"}, {"frequency_cm-1": 1147, "symmetry": "T1", "allowed_in": "neither Raman nor infrared", "gruneisen_parameter": 0.7, "slope_cm-1_per_GPa": 4.7, "kinetic_energy_and_motion": "B 76%, O 24%; stretches B–O"}, {"frequency_cm-1": 1156, "symmetry": "E", "allowed_in": "Raman", "gruneisen_parameter": 0.74, "slope_cm-1_per_GPa": 5.0, "kinetic_energy_and_motion": "B 93%; stretches B–O"}, {"frequency_cm-1": 1179, "symmetry": "T2", "allowed_in": "Raman and infrared", "gruneisen_parameter": 0.71, "slope_cm-1_per_GPa": 4.8, "kinetic_energy_and_motion": "B 80%, O 20%; stretches B–O"}, {"frequency_cm-1": 1183, "symmetry": "A2", "allowed_in": "neither Raman nor infrared", "gruneisen_parameter": 0.67, "slope_cm-1_per_GPa": 4.6, "kinetic_energy_and_motion": "B 58%, O 42%; stretches B–O"}, {"frequency_cm-1": 1227, "symmetry": "E", "allowed_in": "Raman", "gruneisen_parameter": 0.66, "slope_cm-1_per_GPa": 4.7, "kinetic_energy_and_motion": "B 66%, O 34%; stretches B–O"}, {"frequency_cm-1": 1243, "symmetry": "T1", "allowed_in": "neither Raman nor infrared", "gruneisen_parameter": 0.66, "slope_cm-1_per_GPa": 4.8, "kinetic_energy_and_motion": "B 73%, O 26%; stretches B–O"}], "bulk_modulus_GPa": 172}, "structure": {"cell": {"a": 12.051}, "sites": [["Ni", "24c", 0, 0.25, 0.25], ["B", "24d", 0.25, 0, 0], ["B", "32e", 0.0801, 0.0801, 0.0801], ["O", "8a", 0, 0, 0], ["O", "96h", 0.0183, 0.0977, 0.1799], ["I", "8b", 0.25, 0.25, 0.25]], "relaxed_in": "r²SCAN+U (U = 2.4 eV on Ni)", "starting_structure": "a calculated one from the Materials Project"}, "ground_state": {"method": "r²SCAN+U", "program": "dft", "energy_above_hull_meV_per_atom": 0, "magnetic_order": "antiferromagnetic"}, "notes_on_the_results": {"notes": ["A separate calculation of its harmonic spectrum, by frozen waves, found no imaginary mode at its own wavevectors.", "The remaining notes are on the crystal's structure and ground state.", "The ground state's band edges weren't searched for again with spin–orbit coupling, so its gap with that may be too wide."]}, "run_times": {"this_property": ["r²SCAN+U relaxation in a fixed cell, 5 runs (48 atoms, 5×5×5 k-mesh, spin-polarised): from 2.6 min (4 steps) to 4.6 min (7 steps) on 16 vCPUs (AMD EPYC), summing to 17 min.", "r²SCAN+U finite-difference Γ-point phonons with their ground state, 3 runs (48 atoms, 3×3×3 k-mesh, spin-polarised): 23 to 79 min each on 16 vCPUs, summing to 2.7 h.", "Together these used 49 vCPU-hours."]}}